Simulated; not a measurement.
{"formula": "BaS", "space_group": "Fm-3m", "property": "relaxed structure and ground state", "method": {"name": "r²SCAN+D4", "program": "dft", "in_general": "The crystal is relaxed with density functional theory in a plane-wave PAW code, using r²SCAN+D4, with spin. That is r²SCAN, a meta-GGA functional, with the D4 correction for dispersion forces. DFT starts from a learned potential's guess (PET-MAD or PET-OMat) where that lies near the starting structure, and from the starting structure too where the guess goes far. A few collinear magnetic orders are tried wherever a moment survives, and the relaxation keeps the starting symmetry unless such an order lowers it. All this is at 0 K, for perfectly ordered crystals, without zero-point energy, spin–orbit coupling or a Hubbard U. D4 adds an attraction between pairs of atoms, whose strength goes by their elements, their numbers of neighbours and their estimated charges, and a term for triples. For many elements the pairs' strength can change abruptly with the number of neighbours, which put steps of up to 40 meV per atom in the energies of their measured crystals as we scaled the cells. Such steps turned up with Be, Na, Mg, K, Ca, Cr, Mn, Fe, Co, Ni, Rb, Sr, Tc, Ru, Pd, In, Sn, Cs, Ba, Eu, Re, Os, Tl and Pb, though seldom with some of them. Smaller ones, of up to about 7 meV per atom, also turned up with some of the other elements, most often Mo and W."}, "notes": ["The dispersion term of r²SCAN+D4 can change abruptly with an atom's number of neighbours. As we scaled measured crystals' cells, this put steps of up to 10 meV per atom in the energies of some with Ba. We didn't check this crystal or its elements' references for such a step. One could make its cell and energy wrong."], "values": {"volume_Å3_per_atom": 32.85, "density_g_per_cm3": 4.28, "formation_energy_eV_per_atom": -2.439, "band_gap_eV": 2.57, "least_direct_gap_eV": 2.67, "magnetic_order": "none"}, "structure": {"cell": {"a": 6.406}, "sites": [["Ba", "4a", 0, 0, 0], ["S", "4b", 0.5, 0.5, 0.5]], "relaxed_in": "r²SCAN+D4", "starting_structure": "a measured one from the Crystallography Open Database", "before_relaxation": {"space_group": "Fm-3m", "cell": {"a": 6.388}, "sites": [["Ba", "4a", 0, 0, 0], ["S", "4b", 0.5, 0.5, 0.5]]}}, "measured": ["Measured at an unlisted temperature: a = 6.388 Å (Wyckoff, Crystal Structures, volume 1, 1963; COD 9008600). The relaxed volume is 0.8% larger."], "notes_on_the_results": {"notes": ["Relaxed BaS: space group Fm-3m, 2 atoms in the primitive cell, 32.85 Å³ per atom, 4.28 g/cm³", "Neighbours: Ba has 6 S at 3.20 Å [BaS₆ octahedron]. S has 6 Ba at 3.20 Å.", "Formation energy: −2.439 eV per atom, from bcc Ba (space group Im-3m) and orthorhombic S₈ (space group Fddd).", "Magnetism: no moments survive from a start with parallel spins.", "Band gap (r²SCAN+D4): 2.57 eV, indirect, from Γ to X. The least direct gap is 2.67 eV, at X."]}, "run_times": {"this_calculation": ["r²SCAN+D4 single point, 2 runs (2 atoms): 2 s (8×8×8 k-mesh) and 6 s (5×5×5 k-mesh, spin-polarised) on 4 vCPUs (Intel Xeon).", "r²SCAN+D4 relaxation (2 atoms, 5×5×5 k-mesh, 4 steps): 3 s on 4 vCPUs (Intel Xeon).", "r²SCAN+D4 single point with band energies, 3 runs (2 atoms, 5×5×5 k-mesh): from 1 s (bands at 12 k-points) to 2 s (bands at 47 k-points) on 4 vCPUs (Intel Xeon), summing to 4 s.", "Together these used 60 vCPU-seconds."]}}